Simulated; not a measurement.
{"material": "amorphous SiO₂/largely crystalline HfO₂ with an oxide layer of 50% Pb and 50% Sr", "family": "dipole layers between amorphous silica and largely crystalline hafnia", "design": {"dopant": "Sr", "codopant": "Pb", "share": 50}, "added_cations_1e14_per_cm2": {"Pb": 3.63, "Sr": 3.63}, "method": "Learned potentials made this structure. NEP89 quenched the two films, and PET-MAD relaxed them, and then, with every mass set to 25 u, melted the middle of the stack at 5000 K, held it at 3200 K for 4.5 ps, cooled it to 1400 K in 9 ps and then to 100 K, and relaxed it. r²SCAN at 500 eV (PAW, Γ point, dipole correction) then relaxed it for up to 12 steps, towards 0.12 eV/Å. Atoms tagged 0 stayed where the potentials put them, and those tagged 2 moved as one body. The undoped stacks' and crystalline oxides' values were calculated beforehand in the DFT code, with the same PAW files. A threshold shift is the vacuum step of a blank, which is the same stack with a layer of HfO₂, less this stack's.", "check_against_measurements": "This method missed its check: for six elements, differences between mean shifts were 0.32 V off, where 0.25 was allowed and predicting no change gives 0.44. That supports a large change's direction, and not its size. The other quantities are unchecked. No measured shift was compared for Pb. Measured with Sr alone, in other stacks: the most negative of five caps of unknown dose (Kirsch et al., Applied Physics Letters, 2008), whose shifts were 0.25 to 0.6 V in size (Sivasubramani et al., VLSI Symposium 2007).", "limits": "There is no silicon channel, gate metal or fixed charge, and the layer was put at the interface by hand. The potentials have no explicit long-range electrostatics. PET-MAD's energies favour large dipoles more than r²SCAN's do, so it probably exaggerates differences between layers. The slab's free faces can set its gap. The melt's height is fixed by an assumed volume for each oxide, which the added thickness mostly repeats.", "note": "This is one small glass. Its step scatters from glass to glass by 0.6 to 1.2 V, depending on the layer, so only the mean of many is a prediction. A state's shares are as the DFT code divides it among the atoms, and another division would give other shares.", "zero_of_the_shifts": "The blank only adds HfO₂ to HfO₂, which should shift nothing, yet its vacuum step lies 0.26 ± 0.05 V from that of the stack with no layer, for an unknown cause. So the zero of these shifts is unsure by about that much, and those from the blank were mostly more negative than the measured ones.", "threshold_shift_of_all_cells_V": {"mean": -1.064, "standard_error": 0.081, "cells": 126, "mean_from_the_stack_with_no_layer": -0.791}, "r2SCAN": {"vacuum_step_hafnia_less_silica_eV": -0.678, "slab_gap_eV": 4.074, "highest_filled_state_shares": {"O": 0.72, "Si": 0.01, "Hf": 0.03, "Sr": 0.01, "Pb": 0.23}, "lowest_empty_state_shares": {"O": 0.39, "Si": 0.0, "Hf": 0.6, "Sr": 0.0, "Pb": 0.0}, "threshold_shift_V": -0.66, "largest_force_left_eV_per_angstrom": 0.07, "dopants": {"Pb": {"effective_coordination_number": 3.67, "oxygen_bond_angstrom": 2.366, "share_of_its_oxygens_on_Si": 0.47, "share_of_its_oxygens_on_Hf": 0.53}, "Sr": {"effective_coordination_number": 5.09, "oxygen_bond_angstrom": 2.502, "share_of_its_oxygens_on_Si": 0.52, "share_of_its_oxygens_on_Hf": 0.52}}, "Si_O_Si_bridges": 43, "oxygens_on_one_Si": 10, "O_O_bonds": 0}, "structure_from_the_learned_potentials": {"cell_angstrom": [10.5, 10.5, 30.0], "elements": "O Si O O O O Si O O O Si O O O Si O O Si O Si O Si O O O Si O Si Si O Si Si O O O O Si O O O O O Si O O O O O Si Si Si Si O O O O O O O O Si O O Si Si Si O O Si O Si O Hf O O O Hf Hf Hf O O O Hf Hf O O O Hf Hf O O Hf O O O O Hf O O Hf Hf Hf O O O O O O Hf O Hf O O O O O Hf O Hf Hf O Hf O Hf O O O O O O Hf O Hf O O O O O Hf Hf O O O O O O Sr O O O Sr Pb O Sr Pb Pb Sr O Pb O", "tags": "1010111101100101101110101000101111011100001000010010101001000001011011002222222111221221121211111221122211222111212121212121212122112212121112111111111111111111", "positions_angstrom": [[6.328, 2.456, 13.716], [9.276, 6.598, 9.074], [0.272, 0.271, 12.896], [2.996, 5.014, 5.357], [8.386, 3.222, 10.455], [10.24, 5.75, 14.548], [10.07, 4.219, 14.027], [2.971, 10.497, 14.488], [1.563, 6.036, 7.088], [8.768, 5.977, 10.52], [0.327, 0.654, 11.347], [9.256, 2.443, 7.642], [2.486, 1.594, 9.082], [7.987, 0.342, 14.028], [8.118, 1.306, 7.531], [1.211, 10.07, 10.489], [3.418, 5.888, 12.161], [5.619, 5.34, 8.628], [3.408, 10.425, 11.882], [2.77, 9.623, 10.58], [9.794, 4.372, 12.393], [3.418, 9.474, 7.611], [9.981, 8.199, 15.406], [8.483, 7.932, 8.556], [5.461, 10.472, 13.467], [4.455, 5.193, 6.06], [5.246, 6.572, 5.698], [1.819, 4.564, 6.425], [6.778, 0.943, 13.229], [4.248, 5.209, 7.718], [3.954, 9.894, 13.37], [1.735, 2.833, 9.874], [0.918, 3.336, 14.295], [2.812, 3.928, 10.434], [0.328, 7.123, 9.021], [1.564, 7.56, 13.248], [9.638, 6.656, 15.801], [7.175, 4.66, 12.216], [0.644, 3.569, 8.929], [4.739, 2.2, 7.774], [10.146, 8.079, 6.647], [4.772, 8.794, 7.036], [8.555, 4.562, 11.374], [6.522, 4.073, 8.109], [7.016, 1.912, 6.497], [3.622, 9.763, 9.214], [6.17, 6.789, 8.156], [7.01, 1.157, 11.597], [5.922, 2.996, 7.018], [5.887, 7.631, 6.783], [8.008, 1.62, 10.413], [8.675, 8.676, 7.13], [4.078, 8.237, 13.309], [8.685, 10.321, 7.179], [1.12, 2.117, 11.201], [0.257, 4.085, 6.322], [2.465, 3.141, 6.946], [10.402, 6.097, 17.125], [2.119, 8.528, 7.464], [7.323, 1.287, 8.945], [10.026, 3.853, 7.775], [3.101, 0.407, 6.878], [5.366, 3.873, 5.758], [2.892, 7.399, 12.432], [0.922, 7.451, 7.527], [6.06, 3.962, 13.175], [8.872, 3.453, 14.785], [9.201, 5.213, 8.175], [3.996, 4.747, 11.181], [5.138, 5.29, 10.165], [3.167, 1.871, 7.626], [7.318, 8.254, 6.293], [9.654, 2.427, 23.113], [8.299, 9.431, 24.574], [3.048, 5.927, 24.583], [8.298, 5.927, 24.575], [9.666, 5.926, 23.106], [6.997, 4.174, 24.212], [9.666, 9.428, 23.105], [9.141, 5.904, 20.858], [1.647, 2.263, 20.362], [6.995, 9.554, 20.582], [1.752, 7.677, 24.213], [7.003, 7.678, 24.205], [3.836, 0.96, 18.711], [8.24, 0.691, 22.623], [5.849, 2.429, 24.641], [0.168, 2.548, 19.002], [8.068, 7.879, 20.553], [2.99, 4.17, 22.632], [5.347, 6.082, 17.022], [1.744, 0.679, 24.22], [9.503, 9.496, 20.949], [4.072, 9.426, 20.962], [1.495, 5.947, 20.769], [3.993, 4.041, 18.948], [0.133, 9.382, 19.049], [0.596, 2.427, 24.643], [5.519, 4.175, 22.828], [5.453, 2.49, 19.431], [2.67, 4.228, 20.482], [4.414, 5.928, 23.111], [0.27, 4.175, 22.83], [5.858, 5.932, 24.633], [6.53, 4.254, 19.243], [9.422, 2.459, 20.91], [3.003, 7.679, 22.629], [5.518, 0.681, 22.829], [4.402, 2.429, 23.12], [1.004, 2.103, 17.235], [2.937, 0.634, 20.545], [4.067, 5.877, 20.932], [5.86, 9.426, 24.635], [6.706, 1.062, 18.811], [5.529, 7.679, 22.817], [3.453, 2.252, 15.861], [6.997, 0.68, 24.212], [6.869, 2.398, 20.919], [4.414, 9.429, 23.113], [3.011, 0.53, 16.736], [3.04, 2.43, 24.601], [2.706, 7.647, 20.501], [8.241, 4.168, 22.624], [8.104, 4.033, 20.523], [0.607, 5.931, 24.637], [1.306, 4.343, 18.907], [3.048, 9.43, 24.585], [9.616, 0.701, 18.913], [0.27, 0.682, 22.83], [2.989, 0.691, 22.634], [5.144, 5.849, 18.918], [4.196, 9.444, 16.672], [1.745, 4.174, 24.219], [8.29, 2.429, 24.592], [1.402, 9.875, 17.414], [0.281, 7.678, 22.82], [6.564, 7.026, 19.651], [8.254, 7.68, 22.619], [8.052, 0.726, 20.409], [0.013, 5.96, 19.146], [1.615, 9.619, 20.379], [0.606, 9.425, 24.636], [1.281, 7.596, 18.928], [3.822, 7.471, 18.86], [5.795, 4.952, 14.394], [2.862, 8.052, 10.948], [5.446, 9.364, 18.776], [9.408, 0.795, 10.565], [4.161, 2.38, 21.008], [9.28, 7.845, 18.946], [2.817, 2.235, 13.397], [10.037, 8.37, 13.163], [8.028, 6.396, 15.85], [9.913, 1.172, 15.091], [7.158, 4.328, 16.213], [2.139, 3.933, 16.453], [5.872, 7.33, 15.125], [9.297, 4.094, 18.891], [2.464, 7.813, 16.864], [4.697, 3.708, 12.23]]}, "structure_after_r2SCAN": {"cell_angstrom": [10.5, 10.5, 30.0], "elements": "O Si O O O O Si O O O Si O O O Si O O Si O Si O Si O O O Si O Si Si O Si Si O O O O Si O O O O O Si O O O O O Si Si Si Si O O O O O O O O Si O O Si Si Si O O Si O Si O Hf O O O Hf Hf Hf O O O Hf Hf O O O Hf Hf O O Hf O O O O Hf O O Hf Hf Hf O O O O O O Hf O Hf O O O O O Hf O Hf Hf O Hf O Hf O O O O O O Hf O Hf O O O O O Hf Hf O O O O O O Sr O O O Sr Pb O Sr Pb Pb Sr O Pb O", "tags": "1010111101100101101110101000101111011100001000010010101001000001011011002222222111221221121211111221122211222111212121212121212122112212121112111111111111111111", "positions_angstrom": [[6.35, 2.509, 13.712], [9.276, 6.598, 9.074], [0.299, 0.325, 12.876], [2.996, 5.014, 5.357], [8.422, 3.239, 10.331], [10.067, 5.918, 14.259], [10.084, 4.322, 13.898], [2.956, 10.555, 14.318], [1.563, 6.036, 7.088], [8.742, 5.997, 10.497], [0.317, 0.68, 11.326], [9.256, 2.443, 7.642], [2.486, 1.594, 9.082], [8.008, 0.384, 13.981], [8.118, 1.306, 7.531], [1.184, 10.094, 10.451], [3.418, 5.914, 12.128], [5.619, 5.34, 8.628], [3.433, 10.466, 11.779], [2.736, 9.633, 10.55], [9.815, 4.334, 12.262], [3.418, 9.474, 7.611], [9.933, 8.323, 15.25], [8.483, 7.932, 8.556], [5.486, 10.529, 13.386], [4.455, 5.193, 6.06], [5.246, 6.572, 5.698], [1.819, 4.564, 6.425], [6.802, 1.009, 13.203], [4.248, 5.209, 7.718], [3.991, 9.951, 13.258], [1.74, 2.844, 9.862], [1.0, 3.574, 14.156], [2.817, 3.94, 10.411], [0.328, 7.123, 9.021], [1.633, 7.594, 13.313], [9.608, 6.768, 15.611], [7.171, 4.608, 12.097], [0.644, 3.569, 8.929], [4.739, 2.2, 7.774], [10.146, 8.079, 6.647], [4.772, 8.794, 7.036], [8.559, 4.549, 11.292], [6.522, 4.073, 8.109], [7.016, 1.912, 6.497], [3.622, 9.763, 9.214], [6.17, 6.789, 8.156], [7.012, 1.255, 11.576], [5.922, 2.996, 7.018], [5.887, 7.631, 6.783], [8.019, 1.653, 10.39], [8.675, 8.676, 7.13], [4.129, 8.297, 13.185], [8.685, 10.321, 7.179], [1.106, 2.136, 11.172], [0.257, 4.085, 6.322], [2.465, 3.141, 6.946], [10.501, 6.168, 16.817], [2.119, 8.528, 7.464], [7.323, 1.287, 8.945], [10.026, 3.853, 7.775], [3.101, 0.407, 6.878], [5.366, 3.873, 5.758], [2.907, 7.428, 12.411], [0.922, 7.451, 7.527], [6.068, 3.985, 13.11], [8.947, 3.527, 14.713], [9.201, 5.213, 8.175], [3.995, 4.764, 11.166], [5.137, 5.311, 10.156], [3.167, 1.871, 7.626], [7.318, 8.254, 6.293], [9.648, 2.582, 22.761], [8.293, 9.586, 24.221], [3.042, 6.082, 24.231], [8.292, 6.081, 24.222], [9.66, 6.081, 22.754], [6.991, 4.329, 23.86], [9.66, 9.583, 22.752], [9.141, 6.059, 20.516], [1.66, 2.398, 20.02], [7.024, 9.713, 20.254], [1.746, 7.831, 23.861], [6.997, 7.832, 23.852], [3.883, 1.087, 18.395], [8.234, 0.846, 22.271], [5.843, 2.584, 24.289], [0.176, 2.703, 18.671], [8.085, 8.031, 20.196], [2.984, 4.324, 22.28], [5.287, 6.173, 16.726], [1.738, 0.834, 23.868], [9.527, 9.641, 20.58], [4.078, 9.575, 20.619], [1.502, 6.105, 20.441], [3.99, 4.176, 18.606], [0.136, 9.526, 18.69], [0.59, 2.582, 24.29], [5.513, 4.329, 22.476], [5.472, 2.64, 19.092], [2.678, 4.366, 20.147], [4.408, 6.082, 22.758], [0.264, 4.329, 22.478], [5.852, 6.087, 24.281], [6.52, 4.433, 18.957], [9.428, 2.606, 20.562], [2.997, 7.834, 22.276], [5.512, 0.836, 22.476], [4.396, 2.583, 22.767], [1.025, 2.281, 16.933], [2.948, 0.785, 20.208], [4.07, 6.025, 20.591], [5.854, 9.58, 24.282], [6.74, 1.222, 18.455], [5.523, 7.834, 22.464], [3.496, 2.351, 15.592], [6.991, 0.835, 23.86], [6.878, 2.539, 20.571], [4.408, 9.584, 22.76], [3.075, 0.622, 16.454], [3.034, 2.585, 24.249], [2.697, 7.821, 20.158], [8.235, 4.323, 22.272], [8.113, 4.184, 20.18], [0.601, 6.085, 24.285], [1.309, 4.488, 18.606], [3.042, 9.585, 24.232], [9.627, 0.851, 18.529], [0.264, 0.836, 22.477], [2.983, 0.846, 22.282], [5.131, 6.008, 18.623], [4.274, 9.542, 16.363], [1.739, 4.329, 23.867], [8.284, 2.584, 24.24], [1.421, 10.026, 17.061], [0.275, 7.833, 22.468], [6.569, 7.212, 19.285], [8.248, 7.834, 22.267], [8.069, 0.88, 20.044], [0.035, 6.107, 18.843], [1.629, 9.785, 20.005], [0.6, 9.579, 24.284], [1.278, 7.75, 18.596], [3.814, 7.625, 18.531], [5.849, 5.061, 14.251], [2.776, 8.063, 10.925], [5.476, 9.498, 18.473], [9.397, 0.803, 10.551], [4.173, 2.535, 20.661], [9.282, 7.99, 18.576], [2.763, 2.284, 13.242], [10.102, 8.415, 13.044], [8.013, 6.516, 15.792], [9.923, 1.237, 15.09], [7.163, 4.434, 16.086], [2.267, 4.101, 16.222], [5.939, 7.471, 14.938], [9.288, 4.241, 18.546], [2.484, 7.934, 16.496], [4.692, 3.713, 12.194]]}, "run_times": ["melt and quench of 2 cells with the learned potential PET-MAD, 64 runs (160 atoms): 3,573 to 6,079 s each on 4 vCPUs (AMD EPYC, Intel Xeon).", "r²SCAN relaxation, 128 runs (160 atoms): 104 to 586 s each on 16 vCPUs (AMD EPYC, Intel Xeon).", "HSE06 single point, 4 runs (160 atoms): 405 to 635 s each on 16 vCPUs (AMD EPYC)."]}